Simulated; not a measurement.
{"formula": "GeSi3O8", "space_group": "P3_221", "property": "point defect", "of": {"defect": "interstitial Si"}, "method": {"name": "HSE06 supercell at one k-point, with the atoms held where r²SCAN left them after a search in PBEsol, and corrected for its size", "program": "VASP 6.6.1, with our DFT code for the band gap and the permittivities, and pydefect 0.10.1 for the correction", "known_error": "This sort of defect wasn't checked systematically, but donors' levels deeper than 0.1 eV were 0.3 eV from measured ones on average, and anion vacancies' 0.5 eV."}, "notes": ["Charges from +4 to 0 were calculated, in a supercell of 72 atoms whose images lie 9.9 Å apart. There, at one mean-value k-point, away from Γ, VASP relaxed 19 defect structures with PBEsol, and then, with r²SCAN, the best at each charge that the defect held. A relaxation stops, often at its first step in the second functional, once it is predicted to gain under 4 meV more in the first or 8 meV in the second, and that gain is counted. One that runs out of steps may have up to 50 meV left. The size correction (after Kumagai and Oba) uses a static permittivity of 4.7 to 5.0 by axis.", "Each charge's spin was chosen in PBEsol, at a k-point that splits degenerate levels, so a higher one may be the true one. Only its likeliest places were calculated, so a lower one may have been missed. Only the nearest neighbours are listed, so longer bonds may be left out.", "The remaining notes are on the crystal's structure and ground state.", "The gap in r²SCAN is typically 20 to 30% too narrow, by our tests."], "caution": "Some of these results are doubtful; see the notes after them.", "structure": {"cell": {"a": 9.877, "c": 5.465}, "sites": [["Ge", "3a", 0.2359, 0, "2/3"], ["Si", "3a", 0.7296, 0, "2/3"], ["Si", "6c", 0.232, 0.5026, 0.6811], ["O", "6c", 0.0582, 0.8527, 0.5585], ["O", "6c", 0.0658, 0.3701, 0.5717], ["O", "6c", 0.1408, 0.7072, 0.2306], ["O", "6c", 0.2095, 0.6407, 0.7957]], "relaxed_in": "r²SCAN", "starting_structure": "an ordered model of a disordered alloy, made by putting other elements into a structure from the Materials Project or the Crystallography Open Database and relaxing it with the learned potential PET-OMat"}, "values": {"host_band_gap_eV": 6.97, "stable_charges": [4, 3, 2, 1, 0], "further_charges_may_be_stable": true, "transition_levels": [{"charges": "+4/+3", "above_valence_band_eV": 0.09, "below_conduction_band_eV": 6.87}, {"charges": "+3/+2", "above_valence_band_eV": 2.49, "below_conduction_band_eV": 4.48}, {"charges": "+2/+1", "above_valence_band_eV": 3.67, "below_conduction_band_eV": 3.3}, {"charges": "+1/0", "above_valence_band_eV": 3.9, "below_conduction_band_eV": 3.07}]}, "ground_state": {"method": "r²SCAN", "program": "our DFT code", "energy_above_hull_meV_per_atom": 22, "magnetic_order": "none"}, "notes_on_the_results": {"notes": ["VASP then ran HSE06 on five of the defect's structures and on the perfect cell, with the atoms held. Those are the states that were stable in r²SCAN or might become so, and the hybrid hasn't tested any other charge. The valence-band top is the perfect cell's highest level, moved by r²SCAN's step from its k-point to the true top, and the gap of 7.0 eV is HSE06's by our DFT code.", "As the Fermi level rises through the gap, the defect's charge goes from +4 to +3, then +2, then +1, then 0. (+4/+3) lies 0.09 eV above the valence-band top and 6.87 eV below the conduction-band bottom. (+3/+2) lies 2.49 eV above the valence-band top and 4.48 eV below the conduction-band bottom. (+2/+1) lies 3.67 eV above the valence-band top and 3.30 eV below the conduction-band bottom. (+1/0) lies 3.90 eV above the valence-band top and 3.07 eV below the conduction-band bottom. No negative state was found to be stable in the gap.", "Counting from the valence-band top, the study from r²SCAN's energies, in the same gap, has (+3/+2) at 2.58 eV; (+2/+1) at 3.61 eV; (+1/0) at 3.94 eV.", "At a charge of +2, it has 3 O at 1.56 to 1.79 Å, and one Ge atom has moved 1.4 Å away from it. At a charge of +1, with one unpaired electron and 44% of the atoms' spin on one Ge, it has 3 O at 1.56 to 1.90 Å, and one O atom has moved 1.4 Å off its site. At a charge of +3, with one unpaired electron and 64% of the atoms' spin on one Ge and one O, it has 5 O at 1.59 to 1.91 Å, and one Ge atom has moved 1.9 Å away from it. At a charge of 0, it has 1 O at 1.62 Å, and one O atom has moved 1.0 Å off its site. At a charge of +4, it has 5 O at 1.58 to 1.83 Å, and one Si atom has moved 1.8 Å away from it.", "At a charge of 0 at least one starting structure didn't settle, or rearranged the whole cell, and is left out. No run was made at a negative charge, since the search stops where PBEsol shows no level of the defect's own for more electrons, so such a state isn't ruled out. That near the valence-band top, and at so high a charge, (+4/+3) may not lie in the gap at all, given the error of the correction for the cell's size.", "The charge +1 is stable by only 0.11 eV, which is within this method's error, so it may not be stable at all. In the study in r²SCAN, the last hole at a charge of +4 is bound hardly more deeply, if at all, than one that traps itself in the perfect crystal, which gains 0.75 eV with its self-interaction avoided. So it may belong or pass to the host, and that charge may not be stable. HSE06 often makes so wide a gap too narrow, by a few tenths of an eV or, in the widest, by over 2 eV, so levels may lie further from one edge or both than is given, and one just inside the true gap may be missed."]}, "run_times": {"this_property": ["Our DFT code, r²SCAN single point (36 atoms, 36 k-points): 25 s on 4 vCPUs (AMD EPYC).", "Our DFT code, HSE06 single point with band energies (36 atoms, 16 k-points, bands at 1 k-point): 73 s on 16 vCPUs (AMD EPYC).", "Our DFT code, r²SCAN single point with band energies (36 atoms, 45 k-points, bands at 4 k-points): 38 s on 4 vCPUs (AMD EPYC).", "Our DFT code, r²SCAN DFPT Γ-point phonons, permittivity and Born charges with their ground state (36 atoms, 36 k-points, 36-point k-mesh for the density and further k-points of its own for the field's response): 1.9 min on 16 vCPUs (AMD EPYC).", "pydefect, finite-size charge corrections, 22 runs: 2 to 3 s each on 4 vCPUs (AMD EPYC), summing to 55 s.", "Its runs, timed or not, include those on the perfect crystal, and the semilocal search for the defect's structures."]}}